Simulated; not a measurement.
{"material": "Ti₃AlC₂ on 6H-SiC(0001)", "family": "contacts to silicon carbide", "design": {"semiconductor": "6H-SiC", "face": "(0001)", "contact": "Ti3AlC2"}, "name": "Ti₃AlC₂ on 6H-SiC(0001)", "semiconductor": "6H-SiC", "semiconductor_face": "(0001)", "contact": "Ti3AlC2", "contact_structure": "MAX phase", "contact_space_group": "P6_3/mmc", "spin": "none, so any magnetic order is left out", "terminating_element": null, "segregated_element": null, "method": "Periodic cells of alternating semiconductor and contact, each with two interfaces and its own orientation of the contact, which takes the strain. The learned potential PET-MAD chose each cell's endings and arrangement. Our DFT code then relaxed all but the semiconductor's middle in r²SCAN (PAW, 480 eV). A barrier joins r²SCAN's Fermi level to the bulk's HSE06 band edges through the electrostatic potential in that middle, with spin–orbit coupling in the valence edge. It is the named face's, and the interface energy is the mean of that face's and the opposite one's. The interface energy is against the bulk semiconductor and the strained contact, whose strain energy is the learned potential's, at the chemical potentials given, which are in the middle of any range that is left free, and against the pure element for any added atoms. That with no reservoir has each cell at the potentials that favour it least, of those that the two crystals allow. A relaxation has settled once its forces are under 0.12 eV/Å and the next step promises under 0.03 eV, or once they are under 0.35 eV/Å and two steps have gained under 0.03 eV.", "check_against_measurements": {"summary": "This method failed its comparison with measurements on such contacts. Against 8 published barriers of cleanly laid or reacted contacts on bare 6H-SiC, it was 0.39 eV off (root mean square), and 0.18 eV too high on average. Seven more, on oxygen-covered 3C-SiC, were 0.71 eV too low. Over all 15, the difference between two contacts was 0.51 eV off, which is worse than the 0.41 eV of predicting none, and had the right sign in only 12 of 23 pairs that differ by 0.2 eV or more. Most compounds, and interface energies, are unchecked. The calculated gaps are 0.11 to 0.14 eV under the measured ones in Hara's thesis (Kyoto University). So these values are this method's, and aren't known to be a real contact's.", "properties": {}}, "notes": ["on this polar face the barrier is rough, as the potential's slope in the semiconductor's middle is followed in a straight line to the face", "every interface is clean and at 0 K; the search lets the outer 3 to 4 Å of each crystal mix, which for a reactive metal can take up most or all of the contact, as that may be only 11 Å thick", "the search is short and can miss the lowest arrangement, and the barriers have no image lowering or band bending", "the k-mesh is shifted to leave out the zone's centre, so states at a band's very edge aren't sampled; a negative barrier means that the Fermi level lies in the band, and its size is rough", "VASP supplied the band edges' small steps from the k-mesh to the true extrema, and the spin–orbit shift", "the search could add or remove outer atoms, so the element that meets the contact needn't be the one that usually ends this face"], "caution": "Some of these results are doubtful; see the notes after them.", "electron_barrier_eV": 0.91, "hole_barrier_eV": 2.0, "hse06_band_gap_eV": 2.91, "interface_energy_J_per_m2": -1.74, "interface_energy_with_no_reservoir_J_per_m2": 0.64, "values_are": "means over the cells", "cells_without_a_result": 0, "barrier_standard_error_eV": 0.27, "barrier_standard_error_is": "from the 0.27 eV by which such a contact's cells usually scatter", "chemical_potentials_against_the_elements_eV": {"Si": -0.36, "C": -0.36, "Ti": -0.81, "Al": -2.43}, "cells": [{"contact_face": "(0001)", "contact_strains_percent": [0.2, 0.2], "area_angstrom2": 24.6, "formula": "C45Al6Si27Ti27", "electron_barrier_eV": 0.91, "hole_barrier_eV": 2.0, "interface_energy_J_per_m2": -1.74, "rough_electron_barrier_at_the_opposite_face_eV": 0.12, "k_mesh": [6, 6, 1], "largest_force_eV_per_angstrom": 0.103, "relaxation_settled": true, "thickest_mixed_layer_angstrom": 0.0, "contact_atoms": 51, "contact_atoms_over_3.6_angstrom_from_the_semiconductors": 42, "structure_from_the_learned_potential": {"lattice_angstrom": [[0.0, 5.329, 0.0], [-4.615, -2.664, 0.0], [-1.541, 0.883, 47.852]], "species": ["Ti", "Ti", "Ti", "C", "C", "C", "Ti", "Ti", "Ti", "C", "C", "C", "Si", "Si", "Si", "C", "C", "C", "Si", "Si", "Si", "C", "C", "C", "Si", "Si", "Si", "C", "C", "C", "Si", "Si", "Si", "C", "C", "C", "Si", "Si", "Si", "C", "C", "C", "Si", "Si", "Si", "C", "C", "C", "Si", "Si", "Si", "C", "C", "C", "Si", "Si", "Si", "C", "C", "C", "Si", "Si", "Si", "Ti", "Ti", "Ti", "C", "C", "C", "Ti", "Ti", "Ti", "C", "C", "C", "Ti", "Ti", "Ti", "Al", "Al", "Al", "Ti", "Ti", "Ti", "C", "C", "C", "Ti", "Ti", "Ti", "C", "C", "C", "Ti", "Ti", "Ti", "Al", "Al", "Al", "Ti", "Ti", "Ti", "C", "C", "C"], "cartesian_positions_angstrom": [[-1.538, 0.887, -14.438], [0.0, 3.552, -14.438], [-3.076, -1.777, -14.438], [-1.537, 4.438, -13.154], [0.001, 1.774, -13.154], [-3.076, 1.774, -13.154], [-1.538, 2.663, -12.057], [0.0, -0.001, -12.057], [-3.076, -0.001, -12.057], [-1.539, 0.887, -10.412], [-3.077, 3.551, -10.412], [-4.615, 0.887, -10.412], [-1.539, -0.889, -9.736], [-3.077, 1.776, -9.736], [-0.0, 1.776, -9.736], [-1.539, -0.889, -7.868], [-3.077, 1.776, -7.868], [-4.616, -0.889, -7.868], [-1.539, 2.664, -7.228], [-3.077, -0.001, -7.228], [-4.616, -2.665, -7.228], [-3.078, -0.0, -5.347], [-0.001, -0.0, -5.347], [-1.54, 2.664, -5.347], [-0.001, 1.776, -4.713], [-1.539, 4.441, -4.713], [-3.077, 1.776, -4.713], [0.0, 1.776, -2.831], [-1.538, 4.441, -2.831], [-3.077, 1.776, -2.831], [-1.538, 0.888, -2.204], [-3.077, -1.776, -2.204], [0.0, 3.553, -2.204], [-1.538, 0.888, -0.317], [-3.077, -1.776, -0.317], [0.0, 3.553, -0.317], [-3.077, 0.0, 0.314], [0.0, 0.0, 0.314], [-1.538, 2.664, 0.314], [-3.077, 0.0, 2.206], [0.0, 0.0, 2.206], [-1.538, 2.664, 2.206], [-1.538, 0.888, 2.831], [-3.077, -1.776, 2.831], [0.0, 3.553, 2.831], [-1.538, 0.888, 4.726], [-3.077, -1.776, 4.726], [0.0, 3.553, 4.727], [-0.0, 1.776, 5.343], [-1.538, 4.441, 5.344], [-3.076, 1.776, 5.343], [-3.077, 1.778, 7.245], [-4.615, -0.886, 7.246], [-1.538, 4.442, 7.246], [-1.539, 2.666, 7.861], [-3.077, 0.002, 7.86], [-4.615, 2.666, 7.86], [-1.541, 2.665, 9.773], [-4.618, 2.665, 9.773], [-3.079, 0.0, 9.773], [-1.541, 4.44, 10.374], [-3.079, 1.776, 10.374], [-4.617, -0.888, 10.374], [-1.538, 2.666, 12.37], [-4.614, 2.666, 12.37], [-3.076, 0.001, 12.37], [-1.537, 0.887, 13.508], [-3.075, 3.551, 13.508], [-4.614, 0.887, 13.508], [-3.076, 1.777, 14.769], [-1.538, 4.441, 14.769], [-4.614, -0.888, 14.769], [-3.075, -0.002, 16.082], [-4.613, 2.662, 16.082], [-1.537, 2.662, 16.082], [-1.537, 0.886, 17.151], [-3.075, 3.551, 17.151], [-4.613, 0.886, 17.151], [-3.079, 1.775, 19.44], [-4.617, -0.89, 19.44], [-1.54, 4.439, 19.44], [-1.542, 0.884, 21.729], [-3.08, 3.548, 21.729], [-4.619, 0.884, 21.729], [-3.08, -0.005, 22.8], [-4.618, 2.66, 22.8], [-1.541, 2.66, 22.8], [-3.079, 1.772, 24.094], [-4.618, -0.892, 24.094], [-1.541, 4.437, 24.094], [-1.542, 0.883, 25.39], [-3.08, 3.548, 25.39], [-4.618, 0.883, 25.39], [-3.081, -0.005, 26.461], [-4.619, 2.659, 26.461], [-1.542, 2.659, 26.461], [-3.081, 1.772, 28.752], [-4.62, -0.893, 28.752], [-1.543, 4.436, 28.752], [-3.079, -0.007, 31.042], [-4.617, 2.657, 31.042], [-1.541, 2.657, 31.042], [-1.541, 0.88, 32.106], [-3.079, 3.544, 32.106], [-4.617, 0.88, 32.106]]}, "structure_relaxed_in_r2scan": {"lattice_angstrom": [[0.0, 5.329, 0.0], [-4.615, -2.664, 0.0], [-1.545, 0.887, 47.844]], "species": ["Ti", "Ti", "Ti", "C", "C", "C", "Ti", "Ti", "Ti", "C", "C", "C", "Si", "Si", "Si", "C", "C", "C", "Si", "Si", "Si", "C", "C", "C", "Si", "Si", "Si", "C", "C", "C", "Si", "Si", "Si", "C", "C", "C", "Si", "Si", "Si", "C", "C", "C", "Si", "Si", "Si", "C", "C", "C", "Si", "Si", "Si", "C", "C", "C", "Si", "Si", "Si", "C", "C", "C", "Si", "Si", "Si", "Ti", "Ti", "Ti", "C", "C", "C", "Ti", "Ti", "Ti", "C", "C", "C", "Ti", "Ti", "Ti", "Al", "Al", "Al", "Ti", "Ti", "Ti", "C", "C", "C", "Ti", "Ti", "Ti", "C", "C", "C", "Ti", "Ti", "Ti", "Al", "Al", "Al", "Ti", "Ti", "Ti", "C", "C", "C"], "cartesian_positions_angstrom": [[-1.538, 0.887, -14.429], [0.0, 3.552, -14.429], [-3.076, -1.777, -14.429], [-1.539, 4.441, -13.169], [-0.001, 1.776, -13.169], [-3.078, 1.776, -13.169], [-1.54, 2.665, -12.085], [-0.002, 0.001, -12.085], [-3.079, 0.001, -12.085], [-1.539, 0.888, -10.412], [-3.077, 3.552, -10.411], [-4.615, 0.888, -10.411], [-1.539, -0.888, -9.755], [-3.077, 1.776, -9.755], [-0.0, 1.776, -9.755], [-1.538, -0.889, -7.871], [-3.077, 1.776, -7.871], [-4.615, -0.888, -7.871], [-1.539, 2.664, -7.234], [-3.077, -0.0, -7.234], [-4.615, -2.664, -7.234], [-3.077, -0.0, -5.346], [-0.0, -0.0, -5.346], [-1.539, 2.664, -5.346], [-0.0, 1.776, -4.714], [-1.539, 4.441, -4.714], [-3.077, 1.776, -4.714], [0.0, 1.776, -2.831], [-1.538, 4.441, -2.831], [-3.077, 1.776, -2.831], [-1.538, 0.888, -2.204], [-3.077, -1.776, -2.204], [0.0, 3.553, -2.204], [-1.538, 0.888, -0.317], [-3.077, -1.776, -0.317], [0.0, 3.553, -0.317], [-3.077, 0.0, 0.314], [0.0, 0.0, 0.314], [-1.538, 2.664, 0.314], [-3.077, 0.0, 2.206], [0.0, 0.0, 2.206], [-1.538, 2.664, 2.206], [-1.538, 0.888, 2.831], [-3.077, -1.776, 2.831], [0.0, 3.553, 2.831], [-1.538, 0.888, 4.715], [-3.077, -1.777, 4.715], [-0.0, 3.552, 4.715], [0.0, 1.776, 5.341], [-1.538, 4.44, 5.341], [-3.077, 1.776, 5.341], [-3.076, 1.776, 7.227], [-4.614, -0.889, 7.227], [-1.538, 4.44, 7.227], [-1.538, 2.664, 7.856], [-3.076, -0.0, 7.856], [-4.614, 2.664, 7.856], [-1.537, 2.663, 9.742], [-4.614, 2.663, 9.742], [-3.076, -0.002, 9.742], [-1.537, 4.439, 10.385], [-3.076, 1.775, 10.385], [-4.614, -0.89, 10.385], [-1.536, 2.662, 12.432], [-4.613, 2.662, 12.432], [-3.074, -0.003, 12.432], [-1.537, 0.886, 13.559], [-3.076, 3.55, 13.559], [-4.614, 0.886, 13.559], [-3.075, 1.774, 14.803], [-1.537, 4.438, 14.803], [-4.614, -0.891, 14.803], [-3.075, -0.003, 16.123], [-4.613, 2.662, 16.123], [-1.537, 2.662, 16.123], [-1.539, 0.887, 17.182], [-3.077, 3.551, 17.182], [-4.616, 0.887, 17.182], [-3.084, 1.777, 19.471], [-4.622, -0.887, 19.471], [-1.545, 4.442, 19.471], [-1.545, 0.888, 21.751], [-3.083, 3.552, 21.751], [-4.622, 0.888, 21.751], [-3.079, -0.003, 22.823], [-4.617, 2.661, 22.823], [-1.54, 2.661, 22.823], [-3.079, 1.773, 24.112], [-4.618, -0.891, 24.112], [-1.541, 4.438, 24.112], [-1.542, 0.886, 25.406], [-3.08, 3.55, 25.406], [-4.619, 0.886, 25.406], [-3.076, -0.005, 26.475], [-4.615, 2.66, 26.475], [-1.538, 2.66, 26.475], [-3.074, 1.769, 28.763], [-4.612, -0.895, 28.763], [-1.536, 4.434, 28.763], [-3.08, -0.004, 31.046], [-4.619, 2.661, 31.046], [-1.542, 2.661, 31.046], [-1.545, 0.886, 32.107], [-3.084, 3.551, 32.107], [-4.622, 0.886, 32.107]]}}], "notes_on_the_results": {"notes": ["a negative interface energy may mean that the two crystals gain by reacting, or may come from where a free chemical potential was put in its range. The barrier is that of the arrangements found, and another search could give a different one", "the search could add or remove atoms at the chemical potentials given, as if from a reservoir, and the interface energy includes what that gained; had the two crystals been their only source, with pure elements left over, the same cells would give 0.64 J/m², or less if those elements reacted in turn"]}, "run_times": ["structure search with the learned potential PET-MAD, 2 runs (105 to 245 atoms): 537 to 837 s each on 16 vCPUs (AMD EPYC, Intel Xeon).", "r²SCAN relaxation in our DFT code (105 atoms): 121 s on 16 vCPUs (AMD EPYC).", "r²SCAN single point in our DFT code (105 atoms): 217 s on 16 vCPUs (AMD EPYC)."]}